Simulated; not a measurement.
{"formula": "AgCu4(AsO4)3", "space_group": "C2/c", "property": "Bader charges", "method": {"name": "r²SCAN+U (U = 3 eV on Cu), with Bader's analysis of the density", "program": "our DFT code", "known_error": "In our tests on over 100 crystals, our DFT code's and VASP's mean charges of an element differed by 0.01 e in the median, and by about 0.3 e at most, in perchlorates, where our DFT code's match a calculation with all the electrons."}, "notes": ["Sites are numbered by element in the order of the structure's list, and are given only where an element's atoms differ by 0.05 e or more.", "A Bader charge is not an oxidation state: in a salt it's usually smaller, and in an alloy it also counts how the atoms share the space.", "Our own script averages the atoms' charges, and gives any maximum of the density on a bond between two like atoms of a non-metal or metalloid to those atoms.", "The remaining notes are on the crystal's structure and ground state.", "In our tests on ten oxides and oxychlorides of divalent Cu, the gap in r²SCAN with a U missed measured ones by 0.4 eV on average, and was from 1.0 too narrow to 0.4 too wide.", "r²SCAN+U can choose the wrong magnetic order, or give one to a crystal that really has none.", "Where Cu is beyond divalent, the gap and the moments can be false: r²SCAN with a U gave both to LaCuO₃, whose films are paramagnetic metals (Wang et al., arXiv:2504.07369, 2025)."], "structure": {"cell": {"a": 12.079, "b": 12.448, "c": 7.308, "beta": 118.09}, "sites": [["Ag", "4e", 0, 0.0113, 0.25], ["Cu", "4e", 0, 0.4955, 0.25], ["Cu", "4e", 0, 0.7351, 0.25], ["Cu", "8f", 0.2203, 0.1571, 0.6384], ["As", "4e", 0, 0.2767, 0.25], ["As", "8f", 0.2276, 0.1185, 0.1202], ["O", "8f", 0.044, 0.2033, 0.4657], ["O", "8f", 0.1033, 0.3768, 0.2582], ["O", "8f", 0.1175, 0.3887, 0.8251], ["O", "8f", 0.1459, 0.1684, 0.8774], ["O", "8f", 0.1686, 0.0048, 0.6175], ["O", "8f", 0.2215, 0.1929, 0.3074]], "relaxed_in": "r²SCAN+U (U = 3 eV on Cu)", "starting_structure": "a measured one from the Crystallography Open Database"}, "values": {"mean_charges_e": {"Ag": 0.73, "Cu": 1.3, "As": 2.82, "O": -1.2}, "charges_of_unlike_sites_e": {"Cu1": 1.22, "Cu2": 1.32, "Cu3": 1.33}, "mean_basin_volumes_Å3": {"Ag": 18.1, "Cu": 10.4, "As": 7.5, "O": 13.3}}, "ground_state": {"method": "r²SCAN+U", "program": "our DFT code", "energy_above_hull_meV_per_atom": 0, "magnetic_order": "antiferromagnetic"}, "run_times": {"this_property": ["Our DFT code, r²SCAN+U single point with Bader charges (80 atoms, 45 k-points, spin-polarised): 4.1 min on 16 vCPUs (AMD EPYC)."]}}